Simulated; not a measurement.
{"formula": "Cu5Mn2(PO4)4(OH)2", "space_group": "P-1", "property": "magnetic ground state among collinear orders", "method": {"name": "r²SCAN+U (U = 1.7 eV on Mn)", "program": "dft", "known_error": "On oxides and halides with a U in our tests, it told rightly whether a magnet has a net moment or is an antiferromagnet in 158 of 184, missed measured ordered moments by 0.3 μB on average, and gave an order to 10 of 11 that really have none. Its competing phases and elements may have used one too. Put on one zero, their energies agreed within 0.13 meV per atom in nine of ten, but about one magnetic run in fifty ended in another state."}, "notes": ["The moments are spins alone, and a site's is that within a sphere whose radius is about 0.4 of its atom's shortest bond.", "A label such as Cu1 counts that element's sites, in the structure's order.", "r²SCAN binds monovalent Cu in oxides too weakly against divalent Cu and the metal, by about 0.1 eV for each Cu atom in our test against measurement. So it makes Cu₂O unstable against CuO and Cu, though the real one is stable."], "caution": "Some of these results are doubtful; see the notes after them.", "structure": {"cell": {"a": 5.372, "b": 7.555, "c": 8.82, "alpha": 108.29, "beta": 95.74, "gamma": 101.56}, "sites": [["Cu", "1a", 0, 0, 0], ["Cu", "2i", 0.2421, 0.4735, 0.3886], ["Cu", "2i", 0.269, 0.1052, 0.4974], ["Mn", "2i", 0.4511, 0.7118, 0.0234], ["H", "2i", 0.3448, 0.4366, 0.662], ["P", "2i", 0.0027, 0.7139, 0.2004], ["P", "2i", 0.3371, 0.8417, 0.7341], ["O", "2i", 0.003, 0.1313, 0.6368], ["O", "2i", 0.0931, 0.6912, 0.6324], ["O", "2i", 0.1153, 0.809, 0.0808], ["O", "2i", 0.181, 0.5864, 0.2222], ["O", "2i", 0.2774, 0.4042, 0.8721], ["O", "2i", 0.2732, 0.0018, 0.8748], ["O", "2i", 0.3947, 0.3792, 0.5577], ["O", "2i", 0.4742, 0.2529, 0.1962], ["O", "2i", 0.4685, 0.9499, 0.6299]], "relaxed_in": "r²SCAN+U (U = 1.7 eV on Mn)", "starting_structure": "a measured one from the Crystallography Open Database"}, "values": {"magnetic_order": "antiferromagnetic", "kind_of_order_is_decided_in_this_method": true, "net_moment_μB_per_formula_unit": 0.0, "site_moments_μB": {"Cu1": [0.7, -0.7], "Cu2": [0.69, -0.69], "Cu3": [0.71, -0.71], "Mn": [4.2, -4.2], "O2": [0.04, -0.04], "O3": [0.06, -0.06], "O4": [0.03, -0.03], "O6": [0.04, -0.04], "O7": [0.04, -0.04], "O9": [0.06, -0.06]}, "list_of_orders": [{"order": "the ground state's order (spins opposed in all of the Cu3–Cu3 pairs at 3.00 Å, all of the Cu2–Cu2 pairs at 3.08 Å, half of the Cu2–Cu3 pairs at 3.24 Å and all of the Cu1–Mn pairs at 3.35 Å)", "energy_meV_per_magnetic_atom": -17.7}, {"order": "spins opposed in none of the Cu3–Cu3 pairs at 3.00 Å, all of the Cu2–Cu2 pairs at 3.08 Å, none of the Cu2–Cu3 pairs at 3.24 Å and all of the Cu1–Mn pairs at 3.35 Å", "energy_meV_per_magnetic_atom": -16.2}, {"order": "spins opposed in all of the Cu3–Cu3 pairs at 3.00 Å, all of the Cu2–Cu2 pairs at 3.08 Å, half of the Cu2–Cu3 pairs at 3.24 Å and none of the Cu1–Mn pairs at 3.35 Å", "energy_meV_per_magnetic_atom": -15.3}, {"order": "Cu opposed to Mn (spins opposed in none of the Cu3–Cu3 pairs at 3.00 Å, none of the Cu2–Cu2 pairs at 3.08 Å, none of the Cu2–Cu3 pairs at 3.24 Å and all of the Cu1–Mn pairs at 3.35 Å)", "energy_meV_per_magnetic_atom": -10.0}, {"order": "parallel spins", "energy_meV_per_magnetic_atom": 0}]}, "ground_state": {"method": "r²SCAN+U", "program": "dft", "energy_above_hull_meV_per_atom": 2}, "notes_on_the_results": {"notes": ["By their coarse meshes of k-points, the list's energies can be several meV off.", "Spins are opposed in all of the Cu3–Cu3 pairs at 3.02 Å and in all of the Cu2–Cu2 pairs at 3.11 Å.", "This is the lowest state found from 32 collinear starts. The list's distances and energies, per Cu or Mn atom, are from rougher runs with fewer k-points, on the structure relaxed from parallel spins. With the two compared states relaxed and with the full k-points, this state lies 19.0 meV per Cu or Mn atom below parallel spins. The list leaves out further states, from −15.2 up.", "In its magnetic order, a distortion shifts atoms by up to 0.02 Å, which is averaged out in the structure that is given.", "The crystal has moments on Cu, which has no U, and in our tests on such compounds the gap in r²SCAN+U was typically a third of HSE06's."]}}